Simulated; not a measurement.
{"formula": "Y11Nb3O24", "space_group": "P1", "property": "large polarons", "method": {"name": "r²SCAN, by Fröhlich's model and Feynman's solution of it, from the band masses, the Born charges and the vibrations at Γ", "program": "dft", "known_error": "In our tests on six simple semiconductors and halides, the electrons' coupling lay within 20% of the value that follows from measurements in five (listed by Devreese, arXiv:cond-mat/0004497) and was half of it in CuCl (whose measured phonon we took from memory), and holes, edges of d or f bands and compounds of Pb, Bi or Po weren't tested."}, "notes": ["Masses are in electron masses, at the polar phonons' energy from each band edge, and α is the Fröhlich coupling. The model leaves out short-range forces, which can trap a carrier whatever its α.", "Here k is in the reciprocal vectors of the cell that is given.", "The remaining notes are on the crystal's structure and ground state.", "In a wide-gap oxide of Ti, V, Nb, Ta, Mo or W, the gap in r²SCAN is typically 0 to 15% below the measured edge of absorption, by our tests."], "caution": "Some of these results are doubtful; see the notes after them.", "structure": {"cell": {"a": 8.298, "b": 8.341, "c": 8.4, "alpha": 70.84, "beta": 72.43, "gamma": 71.55}, "sites": [["Y", "1a", 0, 0, 0], ["Y", "1a", 0.0204, 0.8065, 0.6688], ["Y", "1a", 0.1928, 0.3597, 0.8846], ["Y", "1a", 0.2224, 0.1716, 0.547], ["Y", "1a", 0.3222, 0.9756, 0.2096], ["Y", "1a", 0.4964, 0.4984, 0.4829], ["Y", "1a", 0.5272, 0.3044, 0.1543], ["Y", "1a", 0.6888, 0.8657, 0.3792], ["Y", "1a", 0.715, 0.6658, 0.0452], ["Y", "1a", 0.8331, 0.4644, 0.6923], ["Y", "1a", 0.8868, 0.1964, 0.3512], ["Nb", "1a", 0.1001, 0.5956, 0.2815], ["Nb", "1a", 0.4001, 0.6835, 0.8271], ["Nb", "1a", 0.6059, 0.0815, 0.7666], ["O", "1a", 0.0108, 0.3782, 0.4073], ["O", "1a", 0.034, 0.2408, 0.7827], ["O", "1a", 0.0963, 0.1706, 0.1104], ["O", "1a", 0.1175, 0.0065, 0.4537], ["O", "1a", 0.1865, 0.802, 0.1727], ["O", "1a", 0.2107, 0.8894, 0.7831], ["O", "1a", 0.2713, 0.5255, 0.0262], ["O", "1a", 0.2862, 0.5992, 0.6936], ["O", "1a", 0.3163, 0.4416, 0.3597], ["O", "1a", 0.3969, 0.2278, 0.6747], ["O", "1a", 0.4436, 0.0749, 0.354], ["O", "1a", 0.4725, 0.1635, 0.9811], ["O", "1a", 0.5074, 0.8576, 0.8767], ["O", "1a", 0.5357, 0.7502, 0.2789], ["O", "1a", 0.5816, 0.6678, 0.6145], ["O", "1a", 0.6076, 0.5138, 0.9248], ["O", "1a", 0.6816, 0.417, 0.2542], ["O", "1a", 0.6988, 0.2913, 0.6364], ["O", "1a", 0.7441, 0.9874, 0.5636], ["O", "1a", 0.777, 0.0915, 0.1902], ["O", "1a", 0.8136, 0.9446, 0.8689], ["O", "1a", 0.9042, 0.7136, 0.1715], ["O", "1a", 0.9418, 0.5673, 0.8504], ["O", "1a", 0.9678, 0.6764, 0.486]], "relaxed_in": "r²SCAN", "starting_structure": "a guess, made by putting other elements into another crystal's structure, and relaxing or resizing it with learned potentials"}, "values": {"electron_frohlich_coupling": 8.48, "electron_polaron_binding_meV": null, "electron_polaron_mass_m_e": null, "hole_frohlich_coupling": null, "hole_polaron_binding_meV": null, "hole_polaron_mass_m_e": null, "mean_longitudinal_polar_phonon_meV": 70}, "ground_state": {"method": "r²SCAN", "program": "dft", "energy_above_hull_meV_per_atom": 0, "magnetic_order": "none"}, "notes_on_the_results": {"notes": ["ε∞ is 4.27 and ε₀ is 23.4, and 1/ε∞ − 1/ε₀, as a mean over directions, is 0.191. The longitudinal polar modes that screen most lie between 37 and 88 meV.", "Electrons, at the zone-boundary point k = (0.5, 0, 0.5): the conductivity mass is 8.0, and α uses ⟨√m⟩² = 9.8. Summed over the polar modes, α is 8.48, and with a mean phonon of 70 meV the length √(ħ/2mω) is 2.3 Å. The polaron is bound by 741 meV, and its mass is 860. With the band's anisotropy, the coupling is taken to add to the polaron's mass as α = 9.94 would in a round band. By direction and band, the masses run from about 4.6 to 32 or more, so one mass stands for them only roughly. The polaron's binding and mass count as no value, since so strongly coupled a carrier may well trap itself and hop, which a large polaron's model doesn't describe.", "Holes, at the zone-boundary point k = (0.5, 0, 0): the conductivity mass is 4.8, and α uses ⟨√m⟩² = 7.3. Summed over the polar modes, α is 7.37, and with a mean phonon of 70 meV the length √(ħ/2mω) is 2.7 Å. The polaron is bound by 607 meV, and its mass is 630. With the band's anisotropy, the coupling is taken to add to the polaron's mass as α = 10.32 would in a round band. By direction and band, the masses run from about 2.0 to 31 or more, so one mass stands for them only roughly. The polaron's binding and mass are unsure, since so strongly coupled a carrier may well trap itself and hop, which a large polaron's model doesn't describe. None of these numbers for the holes counts as a value, since in r²SCAN another valley at a point near k = (0.04, 0.53, 0.38), or a flat stretch of the band, lies within 0.05 eV of their edge, and the model leaves that out."]}, "run_times": {"this_property": ["r²SCAN DFPT Γ-point phonons, permittivity and Born charges with their ground state (38 atoms, 3×3×3 k-mesh, further k-points of its own for the field's response): 6.2 min on 16 vCPUs (AMD EPYC).", "r²SCAN single point with band energies, 5 runs (38 atoms, 3×3×3 k-mesh): from 18 s (bands at 7 k-points) to 2.0 min (bands at 189 k-points) on 16 vCPUs (AMD EPYC), summing to 5.2 min.", "Together these used 3.0 vCPU-hours."]}}